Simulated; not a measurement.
{"formula": "SrBiO2(NO3)", "space_group": "Cm", "property": "refractive index and optical absorption", "method": {"name": "r²SCAN by independent particles, moved to HSE06's gap, without excitons, local fields, phonons or spin–orbit coupling", "program": "dft", "known_error": "In our tests on 54 crystals with direct gaps over 1.2 eV, it missed the refractive index measured below the gap by 3% on average, while Abbe numbers were about a quarter too high, and absorption near the edge was often only half the measured."}, "notes": ["If p, d or f levels of Bi form a band edge, spin–orbit coupling mixes them, which can brighten a weak or forbidden transition, though not one that parity forbids, and can shrink the spread between polarisations.", "The onsets share the error of HSE06's gap. In our tests on 150 semiconductors to which it gave 1 to 4 eV, HSE06 missed the measured gap by 0.3 eV on average, and was up to about 1 eV too narrow in ionic ones.", "Coordinates of k are in the reciprocal axes of the conventional cell."], "caution": "The crystal's structure or ground state is in some doubt; see the notes after the results.", "structure": {"cell": {"a": 5.688, "b": 14.468, "c": 5.83, "beta": 90.49}, "sites": [["Sr", "4b", 0, 0.1569, 0], ["Bi", "4b", -0.0013, 0.3187, 0.4971], ["N", "2a", 0.479, 0, 0.0293], ["N", "2a", 0.9817, 0, 0.5257], ["O", "2a", 0.0501, 0, 0.7326], ["O", "2a", 0.2827, 0, 0.1253], ["O", "4b", 0.0749, 0.4246, 0.9819], ["O", "4b", 0.2475, 0.2484, 0.7278], ["O", "4b", 0.2476, 0.2493, 0.2672], ["O", "4b", 0.4475, 0.4249, 0.4265]], "relaxed_in": "r²SCAN", "starting_structure": "a calculated one from the Alexandria database"}, "values": {"refractive_index_at_long_wavelengths": 1.89, "electronic_permittivity": 3.56, "refractive_index_at_589_nm": 1.94, "refractive_index_at_589_nm_by_polarisation": {"at 12° from c": 1.91, "along b": 1.94, "at 11° from a": 1.95}, "birefringence_at_long_wavelengths": 0.037, "birefringence_at_589_nm": 0.046, "abbe_number": 24, "onset_of_direct_absorption_at_1_per_μm_eV": 3.52, "onset_above_band_gap_eV": 0.25, "onset_of_direct_absorption_at_10_per_μm_eV": 5.17, "direct_absorption_at_589_nm_per_μm": 0, "efficiency_of_an_ideal_solar_cell_0.5_μm_thick_by_direct_absorption_percent": 1.1}, "ground_state": {"method": "r²SCAN", "program": "dft", "energy_above_hull_meV_per_atom": 0, "magnetic_order": "none"}, "notes_on_the_results": {"notes": ["Every transition is moved up by 0.92 eV, which makes the least direct gap 3.52 eV, as in HSE06. The band gap in HSE06 is 3.27 eV, and without phonons nothing is absorbed between the two.", "The transition across r²SCAN's least direct gap, at a point near k = (0, 0, 0.3), is weak: its Kane energy 2|p|²/m is 0.04 eV, as a mean over polarisations. The first transition at that point whose mean Kane energy is 1 eV or more lies 1.97 eV higher.", "Some polarisation reaches 1 per μm at 3.52 eV, and at 3.65 eV all of them do, a spread of 0.14 eV. The first polarisation lies along b and the last along c, 90° apart.", "Up to 11 eV, the mean ε₂, smoothed, has peaks of 0.63 at 3.9 eV, 1.2 at 5.4 eV, 6.3 at 6.6 eV and 3.3 at 9.5 eV.", "The remaining notes are on the crystal's structure and ground state.", "Learned potentials relaxed some other structures of this formula and put them higher, and DFT didn't calculate them, so one may still be lower.", "Without spin–orbit coupling, a wide gap in r²SCAN of an oxide of Bi is typically within about 10% of the measured edge of absorption."]}, "run_times": {"this_property": ["HSE06 single point with band energies (16 atoms, 36 k-points, bands at 5 k-points): 44 s on 16 vCPUs (AMD EPYC).", "r²SCAN single point with independent-particle optics, 2 runs (16 atoms, 72 k-points): 43 s (1 k-point for the optics, 37 empty bands) and 9.2 min (61 empty bands) on 4 vCPUs (AMD EPYC).", "Together these used 51 vCPU-minutes."]}}